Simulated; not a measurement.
{"formula": "LiBe2AsH2", "space_group": "P2_1/m", "property": "effective masses", "method": {"name": "r²SCAN without spin–orbit coupling or phonons, as the bare bands' conductivity masses, averaged over each edge's carriers at 300 K", "program": "The DFT code and BoltzTraP2 26.3.1", "known_error": "In our tests against HSE06 with spin–orbit coupling, r²SCAN's mean masses were 8% off for the electrons of 12 semiconductors and 13% off for the holes of nine, which were mostly too light."}, "notes": ["A carrier's mass is the harmonic mean over directions.", "The distance to the next band is the least at one k-point, among the states within 0.1 eV of the edge.", "Coordinates of k are in the reciprocal axes of the conventional cell.", "The remaining notes are on the crystal's structure and ground state.", "The gap in r²SCAN is typically 20 to 30% too narrow, by our tests."], "values": {"electron_mass_mₑ": 0.55, "electron_masses_by_direction_mₑ": {"at 14° from [101]": 0.43, "along b": 0.59, "at 9° from [10−1]": 0.69}, "electron_density_of_states_mass_mₑ": 1.5, "effective_density_of_conduction_states_at_300_K_per_cm3": 4.7e+19, "conduction_bottom_at": "near k = (0.23, 0.35, 0.07)", "distance_to_the_next_conduction_band_eV": 0.24, "hole_mass_mₑ": 0.96, "hole_masses_by_direction_mₑ": {"at 13° from c": 0.47, "at 13° from the normal to the bc plane": 1.5, "along b": 2.9}, "hole_density_of_states_mass_mₑ": 1.2, "effective_density_of_valence_states_at_300_K_per_cm3": 3.2e+19, "valence_top_at": "zone-boundary point k = (0.5, 0, −0.5)", "distance_to_the_next_valence_band_eV": 0.11}, "structure": {"cell": {"a": 5.961, "b": 4.32, "c": 6.445, "beta": 115.27}, "sites": [["Li", "2e", 0.0067, 0.25, 0.314], ["Be", "4f", 0.353, 0.0003, 0.0912], ["As", "2e", 0.2792, 0.25, 0.7583], ["H", "2e", 0.3241, 0.25, 0.2378], ["H", "2e", 0.8303, 0.25, 0.9452]], "relaxed_in": "r²SCAN", "starting_structure": "a calculated one from the Alexandria database"}, "ground_state": {"method": "r²SCAN", "program": "dft", "energy_above_hull_meV_per_atom": 2, "magnetic_order": "none"}, "run_times": {"this_property": ["r²SCAN single point with band energies, 2 runs (12 atoms, 72 k-points): 9 s (bands at 1 k-point) and 11 s (bands at 104 k-points) on 4 vCPUs (Intel Xeon).", "r²SCAN single point with band energies, 4 runs (12 atoms, 72 k-points): from 4 s (bands at 285 k-points) to 5 s (bands at 320 k-points) on 16 vCPUs (AMD EPYC), summing to 17 s.", "BoltzTraP2, band interpolation and Boltzmann transport (12 atoms, 5 bands, 616 irreducible k-points): 9 s on 4 vCPUs (AMD EPYC).", "Together these used 6.5 vCPU-minutes."]}}